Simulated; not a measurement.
{"material": "amorphous Hf₅₂Si₂₆La₂₂ oxide", "family": "amorphous high-κ oxides", "design": {"base": "Hf", "second": "Si", "second_percent": 26, "third": "La", "third_percent": 22, "fourth": null, "fourth_percent": 0, "nitrogen": 0}, "nominal_atomic_percent": {"Hf": 17.99, "La": 7.61, "O": 65.4, "Si": 9.0}, "method": "One cell of this glass, which learned potentials quenched from the melt and DFT then relaxed. One cell's values scatter about the glass's. Springs kept the hot anions from pairing. So fast a quench leaves more disorder than a real glass has, and the composition may really crystallise or unmix. VASP then calculated the cells in r²SCAN+rVV10 at one k-point, without spin. A cell counts as relaxed if no force is over 0.15 eV/Å. A learned potential proposes how the ions follow a strain or a field, and directions in which it slides are pinned. That can leave one cell's modulus a fifth too high. The moduli are Voigt's averages, an upper bound. Neighbours are counted within 1.32 times the cation's usual distance to its three nearest anions, and their means are over the cations. The mean bond length averages each kind of bond's median. The formation energy is from the elements' crystals and molecules, whose runs had their own cutoff and k-meshes, with no correction. The electrons' responses are plain r²SCAN's. The spectrum is of independent electrons on a finer mesh, with the empty bands raised by HSE06's shift. Tauc's line is fitted where α is 30,000 to 200,000 per cm, and no gap is given where it ends well below the cells' lowest transitions. The index is at 633 nm, from ε∞ in a finite field, with that spectrum's dispersion.", "check_against_measurements": {"summary": "Against measurements on dense films and bulk glasses of oxides and oxynitrides, this method's mean error, and its root-mean-square error in a change, were: density 1% low and 5% (45 cases); Young's modulus 18% low and 21% (29 cases); index 1% high and 3% (34 cases); dielectric constant κ 3% low and 37% (76 cases); Tauc gap 13% low and 23% (31 cases, and 1 with no value). Over amorphous materials of all sorts, they were 1% high and 2% for 50 bond lengths, and 1% high and 13% for 53 coordination numbers. No formation energy or thermal conductivity was compared.", "properties": {"density": {"bar": "met", "least_change_taken_as_resolved": "12%"}, "Young's modulus": {"bar": "missed, with an error in a change of 21% (23% among films), against a bar of 11% and 64% for predicting no change", "least_change_taken_as_resolved": "26%"}, "refractive index": {"bar": "missed, with an error in a change of 4.1% among films, against a bar of 3.5% and 19% for predicting no change", "least_change_taken_as_resolved": "7%"}, "dielectric constant κ": {"bar": "missed, with an error in a change of 37% (45% among films), against a bar of 15% and 90% for predicting no change", "least_change_taken_as_resolved": "57%"}, "Tauc gap": {"bar": "missed, with an error in a change of 23%, against a bar of 9% and 39% for predicting no change", "least_change_taken_as_resolved": "26%"}, "mean bond length": {"bar": "missed, with an error in a change of 2.7% among films, against a bar of 2% and 22% for predicting no change", "least_change_taken_as_resolved": "4%"}, "mean coordination number": {"bar": "missed, with an error in a change of 13% (15% among films), against a bar of 10% and 69% for predicting no change", "least_change_taken_as_resolved": "17%"}}}, "atoms_in_the_cell": {"Hf": 18, "La": 6, "O": 63, "Si": 9}, "density_g_per_cm3": 6.693, "youngs_modulus_gpa": 82.901, "mean_coordination": 5.727, "mean_bond_length_angstrom": 2.097, "formation_energy_ev_per_atom": -3.519, "static_dielectric_constant": 14.253, "refractive_index": 1.893, "tauc_gap_ev": 5.916, "bulk_modulus_gpa": 84.437, "shear_modulus_gpa": 31.017, "electronic_dielectric_constant": 3.497, "hse06_gap_between_levels_at_gamma_ev": 5.596, "failures": [], "structure_from_the_learned_potential": {"cubic_cell_side_angstrom": 10.976, "positions_angstrom": {"Hf": [[3.209, 2.64, 5.606], [1.068, 3.236, 2.922], [10.69, 10.89, 9.924], [6.625, 10.45, 4.552], [10.204, 3.559, 0.119], [3.152, 3.801, 8.392], [4.863, 8.856, 6.712], [8.32, 0.712, 7.11], [10.736, 2.865, 7.71], [10.559, 0.232, 2.28], [5.373, 4.622, 10.693], [9.156, 8.16, 4.604], [2.576, 1.865, 0.18], [4.939, 2.68, 2.404], [1.051, 8.249, 2.95], [2.678, 0.632, 7.956], [7.102, 3.568, 8.237], [5.282, 5.771, 6.492]], "La": [[7.531, 1.136, 10.63], [8.394, 8.612, 1.363], [0.488, 10.615, 5.461], [8.134, 8.412, 7.999], [1.752, 5.95, 5.617], [4.771, 7.389, 3.241]], "O": [[4.011, 2.166, 7.494], [0.043, 8.988, 10.537], [6.52, 3.954, 6.252], [9.957, 2.012, 9.729], [4.955, 9.324, 4.776], [1.007, 6.579, 10.358], [8.852, 6.879, 6.164], [8.904, 10.603, 8.784], [0.208, 7.992, 4.909], [6.064, 7.83, 1.303], [0.85, 10.844, 8.259], [5.354, 0.357, 3.069], [10.727, 7.15, 1.817], [9.356, 10.78, 0.614], [3.331, 0.245, 9.957], [7.817, 3.227, 3.955], [8.771, 6.624, 3.238], [7.017, 1.363, 5.538], [9.5, 2.402, 1.739], [6.908, 2.261, 1.816], [2.276, 3.888, 4.321], [6.903, 1.525, 8.445], [5.163, 9.086, 9.894], [3.674, 3.589, 10.417], [6.13, 7.404, 7.406], [1.609, 3.051, 6.887], [6.622, 10.431, 0.924], [7.488, 7.944, 10.166], [9.058, 9.842, 5.869], [4.006, 9.895, 1.067], [1.027, 3.395, 0.835], [10.874, 4.851, 3.202], [2.919, 2.399, 2.206], [5.208, 4.516, 8.502], [6.652, 10.038, 6.662], [1.243, 10.235, 3.136], [2.575, 8.714, 9.897], [8.725, 2.785, 7.35], [5.097, 4.478, 1.7], [10.287, 1.198, 6.631], [7.091, 3.642, 10.279], [7.406, 8.881, 3.709], [8.512, 0.656, 3.3], [0.256, 1.621, 3.654], [5.703, 6.011, 4.638], [5.141, 6.501, 10.299], [2.484, 7.091, 3.751], [0.895, 0.674, 0.573], [10.461, 4.644, 6.586], [2.504, 0.772, 5.838], [3.62, 9.944, 7.672], [10.48, 6.72, 8.118], [1.935, 5.49, 8.2], [3.654, 4.522, 6.428], [4.743, 1.372, 0.774], [8.216, 5.311, 8.103], [10.798, 4.443, 9.322], [3.775, 7.175, 6.31], [9.944, 9.369, 3.015], [9.341, 5.104, 1.027], [1.867, 2.291, 9.25], [5.118, 2.769, 4.457], [2.083, 8.102, 1.258]], "Si": [[5.208, 10.909, 1.504], [3.74, 9.697, 10.406], [5.943, 7.84, 10.662], [9.45, 5.754, 7.17], [0.593, 5.857, 9.007], [9.91, 5.863, 2.359], [1.371, 8.091, 10.812], [8.218, 2.153, 2.761], [6.677, 2.887, 5.071]]}}, "structure_relaxed_by_dft": {"cubic_cell_side_angstrom": 10.96, "positions_angstrom": {"Hf": [[3.233, 2.634, 5.592], [1.075, 3.233, 2.924], [10.667, 10.875, 9.905], [6.681, 10.428, 4.566], [10.189, 3.54, 0.116], [3.146, 3.795, 8.382], [4.869, 8.861, 6.727], [8.288, 0.715, 7.113], [10.735, 2.832, 7.712], [10.551, 0.232, 2.255], [5.357, 4.631, 10.679], [9.139, 8.146, 4.57], [2.575, 1.877, 0.188], [4.937, 2.684, 2.399], [1.051, 8.242, 2.941], [2.666, 0.653, 7.94], [7.086, 3.568, 8.242], [5.275, 5.769, 6.508]], "La": [[7.515, 1.13, 10.616], [8.371, 8.593, 1.348], [0.494, 10.625, 5.432], [8.134, 8.379, 7.988], [1.769, 5.95, 5.605], [4.799, 7.391, 3.261]], "O": [[4.019, 2.171, 7.488], [0.033, 8.968, 10.503], [6.509, 3.942, 6.263], [9.953, 1.986, 9.726], [4.992, 9.312, 4.793], [1.002, 6.556, 10.349], [8.855, 6.866, 6.133], [8.889, 10.575, 8.768], [0.213, 8.009, 4.908], [6.041, 7.811, 1.289], [0.831, 10.861, 8.23], [5.372, 0.345, 3.088], [10.715, 7.137, 1.804], [9.336, 10.755, 0.604], [3.301, 0.256, 9.947], [7.83, 3.224, 3.958], [8.758, 6.609, 3.223], [7.004, 1.37, 5.541], [9.485, 2.373, 1.729], [6.895, 2.261, 1.818], [2.263, 3.881, 4.339], [6.874, 1.531, 8.438], [5.15, 9.097, 9.869], [3.676, 3.567, 10.406], [6.131, 7.401, 7.412], [1.625, 3.002, 6.892], [6.615, 10.407, 0.93], [7.463, 7.924, 10.136], [8.951, 9.852, 5.781], [3.994, 9.88, 1.072], [1.026, 3.387, 0.838], [10.864, 4.848, 3.194], [2.914, 2.399, 2.216], [5.201, 4.531, 8.494], [6.641, 10.042, 6.709], [1.254, 10.229, 3.123], [2.566, 8.697, 9.869], [8.72, 2.776, 7.394], [5.095, 4.487, 1.697], [10.246, 1.196, 6.592], [7.072, 3.637, 10.282], [7.389, 8.845, 3.662], [8.48, 0.637, 3.303], [0.245, 1.617, 3.638], [5.713, 5.988, 4.651], [5.091, 6.507, 10.263], [2.496, 7.096, 3.745], [0.888, 0.669, 0.568], [10.452, 4.612, 6.575], [2.519, 0.77, 5.82], [3.595, 9.938, 7.669], [10.47, 6.704, 8.093], [1.933, 5.478, 8.183], [3.647, 4.513, 6.421], [4.735, 1.365, 0.788], [8.201, 5.314, 8.082], [10.781, 4.421, 9.306], [3.78, 7.174, 6.308], [9.949, 9.348, 2.992], [9.321, 5.083, 1.016], [1.85, 2.303, 9.245], [5.123, 2.783, 4.443], [2.079, 8.106, 1.25]], "Si": [[5.203, 10.886, 1.522], [3.719, 9.693, 10.392], [5.912, 7.834, 10.632], [9.44, 5.731, 7.141], [0.589, 5.837, 8.995], [9.895, 5.847, 2.342], [1.364, 8.074, 10.788], [8.205, 2.142, 2.762], [6.676, 2.895, 5.065]]}}, "run_times": ["melt and quench on the learned potential PET-MAD-S 1.6 (with VASP's single points, to correct its pressure), 6 runs (96 to 101 atoms): 4,659 to 8,753 s each on 4 vCPUs (AMD EPYC, Intel Xeon).", "r²SCAN+rVV10 relaxation in VASP, 6 runs (96 to 101 atoms): 465 to 3,992 s each on 16 vCPUs (AMD EPYC).", "r²SCAN response to a field in VASP, 4 runs (96 to 101 atoms): 1,265 to 2,604 s each on 16 vCPUs (AMD EPYC, Intel Xeon).", "r²SCAN+rVV10 force constants in VASP, 4 runs (96 to 101 atoms): 680 to 2,619 s each on 16 vCPUs (AMD EPYC, Intel Xeon).", "r²SCAN+rVV10 elastic constants in VASP, 6 runs (96 to 101 atoms): 1,608 to 3,398 s each on 16 vCPUs (AMD EPYC, Intel Xeon).", "HSE06 levels in VASP, 4 runs (96 to 101 atoms): 178 to 371 s each on 16 vCPUs (AMD EPYC, Intel Xeon).", "r²SCAN optical spectrum in VASP, 4 runs (96 to 101 atoms): 970 to 1,232 s each on 16 vCPUs (AMD EPYC, Intel Xeon)."]}